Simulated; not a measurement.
{"formula": "TiP2O6F2", "space_group": "P-3m1", "property": "electronic permittivity and Born charges", "method": {"name": "HSE06 perturbation theory, with the ions held, on the structure from r²SCAN+rVV10", "program": "dft", "known_error": "In our tests of HSE06 on 19 crystals without moments, the electronic permittivity was typically 2% from the measured one, and at worst 35% too low."}, "notes": ["The indices and the reflectance, at normal incidence, hold well below the gap and above the vibrations, and the polarisability is by Clausius and Mossotti's relation. A single permittivity is a mean over directions, and the single index and the reflectance follow from the mean electronic permittivity. The principal indices are listed lowest first, and the birefringence is their spread.", "Tensors have x along a and y in the plane of a and b, and a Born tensor is that of the atom at its site's listed position, with a row for each direction of the field.", "The remaining notes are on the crystal's structure and ground state.", "The gap in r²SCAN+rVV10 is typically 20 to 30% too narrow, by our tests."], "caution": "Some of these results are doubtful; see the notes after them.", "structure": {"cell": {"a": 5.239, "c": 5.781}, "sites": [["Ti", "1a", 0, 0, 0], ["P", "2d", "1/3", "2/3", 0.2616], ["O", "6i", 0.173, 0.827, 0.1934], ["F", "2d", "1/3", "2/3", 0.5293]], "relaxed_in": "r²SCAN+rVV10", "starting_structure": "a calculated one, made by putting other elements into a structure from the Materials Project or the Crystallography Open Database and relaxing it with the learned potential PET-OMat"}, "values": {"electronic_permittivity": 2.96, "refractive_index": 1.72, "principal_refractive_indices": [1.586, 1.784, 1.784], "birefringence": 0.198, "reflectance_below_the_gap": 0.07, "electronic_polarisability_Å3_per_formula_unit": 13.0, "electronic_permittivity_tensor": [[3.18, 0, 0], [0, 3.18, 0], [0, 0, 2.52]], "born_charges_e": [{"site": "Ti", "mean": 5.88, "tensor": [[6.64, 0, 0], [0, 6.64, 0], [0, 0, 4.36]]}, {"site": "P", "mean": 4.59, "tensor": [[5.09, 0, 0], [0, 5.09, 0], [0, 0, 3.59]]}, {"site": "O", "mean": -2.16, "tensor": [[-3.25, 1.2, -1.12], [1.2, -1.87, 0.65], [-0.8, 0.46, -1.37]]}, {"site": "F", "mean": -1.05, "tensor": [[-0.74, 0, 0], [0, -0.74, 0], [0, 0, -1.66]]}]}, "ground_state": {"method": "r²SCAN+rVV10", "program": "dft", "energy_above_hull_meV_per_atom": 0, "magnetic_order": "none"}, "notes_on_the_results": {"notes": ["The structure's stability wasn't tested in HSE06. In r²SCAN+rVV10 a vibration at Γ is imaginary, at 45i cm⁻¹."]}, "run_times": {"this_property": ["HSE06 single point (11 atoms, 36 k-points): 8 s on 16 vCPUs (AMD EPYC).", "HSE06 DFPT permittivity and Born charges with their ground state (11 atoms, 36 k-points, 48-point k-mesh for the field's response in a reduced basis, 3×3×3 k-mesh for the exact exchange in that response): 10 min on 32 vCPUs (Intel Xeon).", "Together these used 5.5 vCPU-hours."]}}